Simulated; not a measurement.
{"formula": "MgSO4", "space_group": "Pnma", "property": "quasiparticle band gap", "method": {"name": "G₀W₀ from r²SCAN, without phonons or spin–orbit coupling", "program": "dft", "known_error": "In our tests on 11 crystals to which it gave over 7 eV, G₀W₀ from r²SCAN missed the measured band gap by 0.45 eV on average and by up to 0.9, and was too wide in all five oxides and too narrow in three of four fluorides."}, "notes": ["Excitons absorb light below this gap: by some tens of meV in a covalent semiconductor, by up to several tenths of an eV in an oxide, and by 1 to 4 eV where molecular ions or separate groups, such as NO₂⁻ or VO₄³⁻, hold them.", "The DFT code gives the quasiparticle levels, and our own scripts extrapolate them in plane waves and k-points and interpolate them onto a denser mesh of k-points.", "Coordinates of k are in the reciprocal axes of the conventional cell."], "caution": "Some of these results are doubtful; see the notes after them.", "structure": {"cell": {"a": 8.611, "b": 6.66, "c": 4.756}, "sites": [["Mg", "4a", 0, 0, 0], ["S", "4c", 0.1788, 0.25, 0.476], ["O", "4c", 0.1244, 0.25, 0.7728], ["O", "4c", 0.3529, 0.25, 0.4613], ["O", "8d", 0.1249, 0.0674, 0.3367]], "relaxed_in": "r²SCAN", "starting_structure": "a measured one from the Crystallography Open Database"}, "values": {"band_gap_eV": 9.76, "gap_type": "indirect, but nearly direct", "valence_top_at": "zone-boundary point k = (0, 0.5, 0)", "conduction_bottom_at": "Γ", "least_direct_gap_eV": 9.82, "least_direct_gap_at": "Γ", "numerical_error_eV": 0.09, "quasiparticle_weight_at_valence_top": 0.82, "quasiparticle_weight_at_conduction_bottom": 0.87, "gap_between_the_same_states_in_r²SCAN_eV": 6.64, "gap_between_the_same_states_with_bare_exchange_eV": 16.9}, "ground_state": {"method": "r²SCAN", "program": "dft", "energy_above_hull_meV_per_atom": 5, "band_gap_eV": 6.64, "magnetic_order": "none"}, "notes_on_the_results": {"notes": ["Other k-points, in another valley or along a flat band, lie so near an edge in energy that whether the gap is direct is too close to tell. Taken at face value, the valence band is 0.04 eV lower at a point near k = (0, 0.2, 0) than at the zone-boundary point k = (0, 0.5, 0).", "On 24 k-points, with the screening and the empty bands cut off at 100 eV, G₀W₀'s gap is an unconverged 9.15 eV. Extrapolating the mesh, from 12 and 24 points, changes that by 0.00 eV. Extrapolating the basis, by runs with harder PAW files and cutoffs of up to 260 eV on a coarser mesh, and by a remainder that is fitted to higher cutoffs in small cells, changes it by +0.60 eV. An edge lies between the mesh's points, where the correction is interpolated. The numerical error is about ±0.09 eV, mostly from the basis.", "Leaving out phonons usually makes so wide a gap wider than the real one, but G₀W₀ itself can fall short here, and the two errors then partly cancel: against measured gaps with the phonons' narrowing removed, G₀W₀ from r²SCAN was 0.3 eV too narrow in MgO and 0.9 in LiF.", "The remaining notes are on the crystal's structure and ground state.", "The crystal lies 5 meV per atom above another structure of this formula, a measured one (COD 2300128) in space group Cmcm."]}, "run_times": {"this_property": ["G₀W₀@r²SCAN quasiparticle energies with their ground state, 4 runs (24 atoms): from 16 s (2 k-points, 699 bands, 100 eV screening cutoff) to 35 s (2 k-points, 1,393 bands, 165 eV screening cutoff) on 4 vCPUs (AMD EPYC), summing to 1.8 min.", "G₀W₀@r²SCAN quasiparticle energies with their ground state, 2 runs (24 atoms): 22 s (24 k-points, 699 bands, 100 eV screening cutoff) and 42 s (2 k-points, 2,676 bands, 260 eV screening cutoff) on 16 vCPUs (AMD EPYC).", "r²SCAN single point with band energies (24 atoms, 36 k-points, bands at 10 k-points): 13 s on 4 vCPUs (AMD EPYC).", "Together these used 25 vCPU-minutes."]}}